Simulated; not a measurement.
{"formula": "LaMgAg", "space_group": "P-62m", "property": "orbital make-up of the electronic states", "method": {"name": "r²SCAN, with Löwdin's projections of the states", "program": "our DFT code", "known_error": "In our tests on 61 crystals, our DFT code and VASP agreed within 0.05 eV on a centre and 1 point on a share nine times in ten, but another choice of orbitals often changes a share by 10 to 60% of itself, and typically moves a centre by 0.1 eV, or by 0.3 for an early metal's d and 0.7 for a metal's p."}, "notes": ["Our DFT code projects the states on free atoms' orbitals, made orthogonal by Löwdin's method, and our own script averages over energy, so counts and shares are approximate.", "A shell's centre is the mean energy of the middle 80% of its filled states, over all its element's atoms, and its marks are the means around their 10% and 90% points. Its count includes its share of the bonds, so a formally empty shell has one too.", "Energies are from the Fermi level, and states are counted down to −12 eV, or −17 for La 5d. A shell may have gaps between its marks, so its centre is a mean and needn't be a level. Weight in a distant band can pull a mark far out, and the centre too.", "Densities of states are of both spins, and are converged to about 5%, except beside narrow peaks and in dips. Those at the Fermi level are averaged over about 0.1 eV, so beside a steep edge they take in its tail.", "The rest of the states lies in shells that aren't named, such as most elements' outer s, or in no orbital, as between the atoms. Most metals' empty p shells aren't projected on, so their neighbours' counts and shares take in part of that weight.", "The d shell of La is wide enough to take in part of the neighbours' states, so its weight in the filled states and at the Fermi level can be too high.", "The f shell of La is empty in the free atom, so its count is mixed in from other states, and its weight in the filled states and at the Fermi level depends much on the projection."], "values": {"filled_shells": {"La 5d": {"electrons_per_atom": 2.5, "centre_eV": -1.53, "lower_mark_eV": -4.5, "upper_mark_eV": -0.2}, "La 4f": {"electrons_per_atom": 0.1, "centre_eV": -1.19, "lower_mark_eV": -5.1, "upper_mark_eV": -0.1}, "Ag 4d": {"electrons_per_atom": 9.8, "centre_eV": -5.29, "lower_mark_eV": -5.5, "upper_mark_eV": -5.1}}, "states_at_the_fermi_level_per_eV_per_atom": 1.04, "mean_states_per_eV_per_atom_in_ranges_from_the_fermi_level": {"−1.5 to 0 eV": 0.56, "−0.3 to 0 eV": 0.78, "0 to 0.3 eV": 0.96, "0 to 1.5 eV": 0.9}, "shares_at_the_fermi_level_percent": {"La 5d": 56, "La 4f": 7, "Ag 4d": 2, "the rest": 36}, "states_at_the_fermi_level_per_eV_per_atom_of_its_element": {"La 5d": 1.76, "La 4f": 0.2, "Ag 4d": 0.053}}, "structure": {"cell": {"a": 7.976, "c": 4.301}, "sites": [["La", "3f", 0.4176, 0, 0], ["Mg", "3g", 0.7644, 0, 0.5], ["Ag", "1a", 0, 0, 0], ["Ag", "2d", "1/3", "2/3", 0.5]], "relaxed_in": "r²SCAN", "starting_structure": "a calculated one from the Materials Project"}, "ground_state": {"method": "r²SCAN", "program": "our DFT code", "energy_above_hull_meV_per_atom": 0, "magnetic_order": "none"}, "notes_on_the_results": {"notes": ["Within 1.5 eV of the Fermi level the density of states, per eV and atom and averaged over about 0.1 eV, is highest (1.26) at the upper end of that range. Within 1.5 eV of the Fermi level it is lowest (0.23) at −1.25 eV."]}, "run_times": {"this_property": ["Our DFT code, r²SCAN single point with density of states (9 atoms, 200 k-points, 1,500-point k-mesh for the density of states): 16 s on 16 vCPUs (AMD EPYC)."]}}